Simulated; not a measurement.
{"material": "amorphous Cu₂₂.₅Nb₂₂.₅Ti₂₂.₅Zr₂₂.₅Co₁₀", "nominal_atomic_percent": {"Co": 10.0, "Cu": 22.5, "Nb": 22.5, "Ti": 22.5, "Zr": 22.5}, "how_its_cells_were_made": "The learned potential PET-OMat-S 1.0 cooled 6 melts of about 100 atoms (starting temperature 1800 to 2000 K) at 14 to 15 K/ps, with its pressure corrected to DFT's, to 45% of their starting temperature, and then to 300 K in a few ps. VASP, in r²SCAN at one k-point, with collinear spin from a ferromagnetic start, then relaxed each glass's atoms and volume at 0 K. So fast a quench leaves more disorder than a real glass has, and the composition may really crystallise or unmix.", "cell": "Number 6 of 6. One cell's values scatter about the glass's.", "atoms_in_the_cell": {"Co": 10, "Cu": 23, "Nb": 23, "Ti": 23, "Zr": 23}, "structure": {"method": "A learned potential's quench, relaxed in r²SCAN by VASP.", "cubic_cell_side_angstrom": 11.973, "positions_angstrom": {"Co": [[11.1, 7.52, 7.2], [11.45, 6.53, 1.85], [0.28, 3.86, 5.54], [9.71, 1.21, 4.49], [7.81, 0.0, 9.25], [10.8, 8.61, 9.2], [10.13, 11.51, 6.21], [4.88, 3.08, 3.58], [8.92, 8.35, 3.8], [8.55, 11.25, 1.27]], "Cu": [[3.91, 1.61, 0.06], [6.36, 0.23, 0.72], [4.49, 2.78, 6.18], [10.48, 0.87, 2.14], [6.62, 8.46, 9.08], [6.09, 1.41, 7.56], [5.24, 7.41, 4.46], [10.69, 3.18, 11.05], [4.43, 9.39, 5.58], [8.23, 3.62, 11.47], [2.78, 0.3, 10.36], [4.53, 9.8, 10.05], [2.49, 11.02, 5.84], [0.18, 2.52, 1.0], [5.27, 5.04, 5.28], [0.94, 6.41, 4.17], [0.96, 1.14, 8.82], [7.28, 4.22, 3.0], [6.88, 7.41, 2.74], [7.26, 2.45, 9.56], [7.67, 11.82, 5.36], [4.09, 4.97, 7.51], [2.97, 7.66, 3.84]], "Nb": [[0.87, 5.72, 6.99], [3.36, 10.49, 3.44], [11.36, 8.55, 3.14], [2.11, 3.11, 7.21], [2.13, 5.32, 9.48], [10.05, 10.42, 10.55], [8.65, 7.1, 7.68], [5.06, 0.21, 5.05], [8.86, 10.13, 8.1], [3.23, 7.12, 6.46], [4.68, 0.93, 2.49], [7.29, 10.33, 11.04], [1.28, 7.98, 8.8], [0.34, 2.16, 3.62], [4.13, 10.49, 0.6], [1.78, 9.17, 1.69], [2.67, 1.43, 4.46], [2.69, 3.36, 1.83], [7.19, 5.85, 0.7], [4.89, 5.31, 2.57], [9.89, 4.63, 7.02], [10.23, 1.07, 9.15], [0.69, 4.84, 11.87]], "Ti": [[8.73, 7.67, 10.41], [8.72, 0.97, 11.62], [5.8, 7.18, 7.04], [11.09, 6.14, 9.34], [9.32, 10.8, 3.61], [2.8, 7.87, 11.43], [5.84, 8.03, 11.54], [11.91, 3.52, 8.76], [4.42, 8.0, 1.86], [7.72, 1.09, 2.81], [3.09, 9.65, 7.99], [10.3, 9.21, 5.76], [0.0, 4.53, 2.78], [1.94, 2.68, 10.76], [9.84, 3.58, 4.62], [9.12, 4.33, 9.36], [2.09, 6.26, 1.87], [9.28, 6.04, 2.71], [4.11, 7.24, 9.13], [11.73, 0.83, 11.17], [10.67, 6.46, 5.11], [11.68, 1.58, 6.37], [9.91, 5.65, 11.97]], "Zr": [[6.38, 10.24, 2.67], [0.05, 10.74, 7.79], [11.17, 10.62, 1.15], [6.44, 5.48, 9.94], [1.25, 10.28, 10.7], [11.76, 7.85, 11.73], [6.0, 3.07, 0.73], [4.46, 3.07, 9.35], [8.73, 1.61, 7.13], [5.9, 10.66, 7.6], [0.28, 11.27, 4.23], [8.78, 8.62, 1.18], [3.37, 0.58, 7.73], [2.73, 4.52, 4.57], [1.86, 0.36, 1.51], [7.0, 2.62, 5.02], [5.49, 0.41, 10.21], [7.32, 9.13, 5.46], [9.54, 3.28, 1.73], [7.77, 6.04, 5.08], [6.86, 4.31, 7.4], [1.2, 8.64, 5.64], [3.94, 5.2, 11.77]]}}, "density": {"method": "The volume that VASP's r²SCAN gave after the learned potential's quench.", "known_error": "Against 31 measured amorphous metals it was 3% high on average, and its root-mean-square error in a change was 9%.", "g_per_cm3": 7.15}}